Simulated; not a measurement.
{"formula": "Y5Pt", "space_group": "C2/m", "property": "a calculation that gave no result", "of": {"calculation": "magnetocrystalline anisotropy", "settings": {"functional": "r2SCAN", "self-consistent": false}}, "method": {"name": "magnetocrystalline anisotropy, for the crystal as relaxed in r²SCAN", "program": "dft"}, "notes": ["The remaining notes are on the crystal's structure and ground state.", "r²SCAN can give a metal moments that are too large, or that the real one lacks, and can choose the wrong order."], "structure": {"cell": {"a": 12.259, "b": 3.662, "c": 8.511, "beta": 112.56}, "sites": [["Y", "2a", 0, 0, 0], ["Y", "4i", 0.3311, 0, 0.21], ["Y", "4i", 0.3691, 0, 0.6256], ["Pt", "2c", 0, 0, 0.5]], "relaxed_in": "r²SCAN", "starting_structure": "a calculated one from the Alexandria database"}, "ground_state": {"method": "r²SCAN", "program": "dft", "energy_above_hull_meV_per_atom": 99, "magnetic_order": "ferromagnetic"}, "notes_on_the_results": {"notes": ["The anisotropy is not settled, since the spins' response to spin–orbit coupling could not be solved."]}, "run_times": {"this_calculation": ["r²SCAN single point with force-theorem magnetic anisotropy, stopped by an error (6 atoms, 240 k-points, spin-polarised): 1.7 min on 16 vCPUs (AMD EPYC)."]}}